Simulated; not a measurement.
{"formula": "RhIr3", "space_group": "Pm-3m", "property": "Bader charges", "method": {"name": "r²SCAN, with Bader's analysis of the density", "program": "our DFT code", "known_error": "In our tests on over 100 crystals, our DFT code's and VASP's mean charges of an element differed by 0.01 e in the median, and by about 0.3 e at most, in perchlorates, where our DFT code's match a calculation with all the electrons."}, "notes": ["A Bader charge is not an oxidation state: in a salt it's usually smaller, and in an alloy it also counts how the atoms share the space.", "Our own script averages the atoms' charges, and gives any maximum of the density on a bond between two like atoms of a non-metal or metalloid to those atoms.", "Electrons between the atoms, as in an electride, count as an atom's unless the density has a maximum there.", "The values leave out spin–orbit coupling."], "values": {"mean_charges_e": {"Rh": 0.16, "Ir": -0.05}, "mean_basin_volumes_Å3": {"Rh": 12.7, "Ir": 14.5}}, "structure": {"cell": {"a": 3.832}, "sites": [["Rh", "1a", 0, 0, 0], ["Ir", "3c", 0, 0.5, 0.5]], "relaxed_in": "r²SCAN", "starting_structure": "a calculated one from the Materials Project"}, "ground_state": {"method": "r²SCAN", "program": "our DFT code", "energy_above_hull_meV_per_atom": 10, "magnetic_order": "none"}, "notes_on_the_results": {"notes": ["The remaining notes are on the crystal's structure and ground state.", "Another structure of this formula, one from the Materials Project in space group I4/mmm, lies 9 meV per atom below the crystal."]}, "run_times": {"this_property": ["Our DFT code, r²SCAN single point with Bader charges (4 atoms, 3,456 k-points): 10 s on 4 vCPUs (AMD EPYC)."]}}